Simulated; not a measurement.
{"material": "amorphous Y₂O₃", "defect": "interstitial H", "method": "These results are calculated by density functional theory, in the hybrid HSE06 unless a key names another functional. The film is modelled by 6 periodic cells, with no surface, which were chosen from 12 for a low energy and a wide gap. First the learned potential PET-MAD-S 1.6 quenched them from the melt at about 600 K/ps, with springs to keep hot anions from pairing. r²SCAN then aged each by keeping whichever of over 100 local disturbances lowered it, and r²SCAN+rVV10 relaxed it to zero stress. Plain r²SCAN then relaxed its atoms once more. Each site is a random hollow of a cell. The film only relaxes about the defect, and isn't melted or annealed with it, so an impurity that was there during growth may be bonded otherwise. The search can move the defect by a bond or more, and to another place at each charge. Our plane-wave PAW DFT code relaxed each charge at fixed volume and spin, first in r²SCAN (500 eV) from distorted starts and from the neighbouring charges' structures, and then in HSE06 (450 eV) from the best of those, at the k-point (¼, ¼, ¼), with Γ too for the band edges. Spin–orbit coupling and zero-point motion are left out. Charged cells have Kumagai and Oba's correction, and vertical levels that of Gake et al., both in our own code, with the film's dielectric constants from perturbation theory in r²SCAN, at Γ in one to three of its cells.", "known_error": "In our tests, mostly on vacancies, H and main-group guests in oxides and nitrides, a site's thermodynamic level in HSE06 moved by 0.05 eV in VASP at the same structures (root mean square), by 0.2 in a cell four times as large, and by 0.2 with 60% more starts, which moved a mean of six sites by 0.1. Most hardly moved, and a few by 1 eV or more. Those starts moved HSE06's vertical levels by 0.4 eV, and formation energies in both HSE06 and r²SCAN by 0.2, apart from two sites in Si₃N₄. Where we compared them, HSE06's gaps of such cells lay from about 1.5 eV under measured ones (SiO₂ and AlN) to about 1 over (Nb₂O₅), so whether a level near an edge is in a real film's gap isn't settled.", "check_against_measurements": "In HSE06, eleven vertical levels in amorphous oxides were 0.9 eV from measured absorption, photoemission and detrapping energies (root mean square), which misses our bar of 0.6, though an absorption also has the attraction that these leave out. The error in a change was 1.2 eV, against 2.1 for predicting none. HSE06's thermodynamic levels in two silicate glasses failed against redox potentials in melts: under 80% of pairs were in order, and changes were worse than predicting none. A melt compensates each charge and these cells don't, and the errors follow the defect's charge, by about 1 eV for each unit.", "definitions": "A level is the Fermi level at which two relaxed charges are equal in energy, whatever barrier lies between them. A vertical level keeps the atoms of its first charge, and has no attraction between electron and hole. Each method's edges are its own highest filled and lowest empty levels of the same cell with nothing added. They can be tail states, and they and the film's own traps can lie on the miscoordinated atoms that a fast quench leaves. U is the level at which a charge gains an electron less that at which it loses one. It is given only at sites where every carrier is on or beside the defect, so its mean needn't be the difference of the mean levels. A carrier counts as spread if under about half of it lies in a sphere of 15 atoms' volume. So small a cell can't hold a shallow, hydrogen-like state. A state with no unpaired electron is spin-restricted. Each method has its own state of each charge, which is the lowest that it found, except that one with a spread carrier has to be 0.7 eV lower to count, and one with a carrier trapped elsewhere 0.5 eV. Charges that weren't tried can be lower, as the film itself can trap further carriers. A bond is any contact within 0.45 Å of the covalent radii's sum that no third atom bridges at over 80°. Formation energies have the Fermi level at the method's own valence edge, and exchange atoms with H₂ molecules. They leave out what the glass itself gained, where undoing the defect shows a gain. An atom's spin or share is that in its Voronoi cell.", "charges_tried": ["+1", "0", "−1"], "site": "6 of 6", "place_angstrom": [1.53, 7.38, 5.56], "the_host_cells_atoms_by_number_of_bonds_in_r2scan": {"O": {"3": 6, "4": 49, "5": 8}, "Y": {"5": 8, "6": 24, "7": 10}}, "structure_before_relaxing_made_from_the_r2scan_host": {"lattice_angstrom": [[11.605, -0.215, 0.183], [-0.215, 11.305, 0.391], [0.176, 0.379, 11.772]], "positions_angstrom": {"O1": [-0.41, 0.93, 12.12], "O2": [6.47, 3.55, 2.12], "O3": [4.42, 1.13, 8.62], "O4": [11.68, 0.71, 3.46], "O5": [8.88, 2.9, -0.3], "O6": [1.23, 11.81, 10.19], "O7": [3.0, 3.74, 3.3], "O8": [2.15, 9.4, 5.01], "O9": [9.16, 2.16, 5.66], "O10": [8.47, 10.74, 4.76], "O11": [7.64, 7.24, 1.96], "O12": [4.98, 7.55, 0.39], "O13": [8.04, 4.28, 8.83], "O14": [4.86, 3.92, 7.53], "O15": [8.66, 6.51, 5.47], "O16": [3.49, 5.86, 12.77], "O17": [0.85, 2.41, 6.83], "O18": [4.83, 4.09, 11.11], "O19": [11.3, 9.47, 8.98], "O20": [5.01, 6.1, 3.46], "O21": [5.11, 1.3, 1.24], "O22": [7.23, 9.46, 10.69], "O23": [4.6, -0.33, 10.94], "O24": [2.34, 4.78, 6.67], "O25": [6.36, 1.34, 4.34], "O26": [8.98, 1.95, 2.37], "O27": [11.36, -3.45, 5.2], "O28": [9.47, 0.13, 8.79], "O29": [1.27, 5.85, 9.19], "O30": [10.18, 9.02, 3.08], "O31": [7.47, 10.83, 1.96], "O32": [4.38, 6.94, 6.11], "O33": [2.37, 1.24, 0.44], "O34": [9.74, 6.92, 9.36], "O35": [5.02, 9.41, 8.68], "O36": [10.98, -0.19, 6.25], "O37": [11.0, 2.53, 9.35], "O38": [3.23, 0.76, 3.18], "O39": [2.44, 7.26, 3.02], "O40": [6.64, 6.77, 8.23], "O41": [6.85, 1.7, 10.5], "O42": [1.17, 6.44, 0.11], "O43": [11.4, 6.46, 3.01], "O44": [8.24, 9.14, 7.31], "O45": [4.02, 2.17, 5.59], "O46": [4.13, 6.34, 9.62], "O47": [10.5, 8.8, 11.59], "O48": [11.62, 3.65, 3.72], "O49": [10.12, 5.8, 12.34], "O50": [1.66, 9.56, 1.69], "O51": [8.98, 4.79, 3.36], "O52": [2.45, 3.23, 9.67], "O53": [2.2, -0.04, 7.03], "O54": [4.93, 9.97, 5.59], "O55": [4.92, 9.47, 2.63], "O56": [7.24, 1.13, 7.72], "O57": [1.97, 8.42, 8.15], "O58": [10.48, 4.89, 6.88], "O59": [6.31, 4.12, 5.04], "O60": [6.84, 8.33, 4.67], "O61": [0.95, 3.95, 12.55], "O62": [1.82, 8.77, -0.97], "O63": [6.85, 6.02, 11.0], "Y64": [6.01, 2.39, 6.48], "Y65": [12.11, 10.28, 11.99], "Y66": [0.63, 9.45, 6.77], "Y67": [9.24, 9.2, 9.6], "Y68": [9.89, -0.1, 2.38], "Y69": [11.25, 1.9, 5.21], "Y70": [2.97, 6.59, 7.81], "Y71": [7.95, 2.93, 3.99], "Y72": [4.27, 2.02, 10.8], "Y73": [4.12, 8.07, 4.18], "Y74": [10.21, 3.65, 1.7], "Y75": [6.04, 11.23, 9.72], "Y76": [6.54, 8.94, 1.12], "Y77": [1.57, 5.32, 2.31], "Y78": [12.02, 4.1, 8.07], "Y79": [7.13, 6.16, 3.88], "Y80": [2.92, 10.37, 9.27], "Y81": [4.12, 4.8, 5.22], "Y82": [8.73, 6.05, 7.61], "Y83": [3.48, 10.9, 1.71], "Y84": [4.79, 2.4, 3.14], "Y85": [0.05, 0.7, 8.11], "Y86": [0.46, 7.74, 9.99], "Y87": [3.21, 11.25, 5.59], "Y88": [0.73, 8.62, 3.51], "Y89": [3.0, 2.51, 7.56], "Y90": [2.8, 7.74, 0.74], "Y91": [7.24, 1.73, 0.84], "Y92": [6.44, 10.56, 4.01], "Y93": [8.85, 5.36, 10.76], "Y94": [1.61, 2.08, 2.36], "Y95": [0.57, 1.98, -0.86], "Y96": [9.12, 8.68, 5.16], "Y97": [5.59, 5.66, 12.82], "Y98": [9.82, 7.26, 1.63], "Y99": [5.84, 4.81, 9.26], "Y100": [2.65, 5.15, 10.88], "Y101": [10.55, 5.49, 4.78], "Y102": [6.04, 8.44, 6.84], "Y103": [8.75, 2.23, 9.43], "Y104": [8.59, 11.41, 6.92], "Y105": [5.78, 7.83, 10.08], "H106": [1.53, 7.38, 5.56]}}, "gap_in_hse06_ev": 5.1, "gap_in_r2scan_ev": 4.08, "levels": [{"charges": "+1/0", "above_valence_edge_in_hse06_ev": 4.39, "below_conduction_edge_in_hse06_ev": 0.71, "above_valence_edge_in_r2scan_ev": 3.54}, {"charges": "0/−1", "above_valence_edge_in_hse06_ev": 2.23, "below_conduction_edge_in_hse06_ev": 2.87, "above_valence_edge_in_r2scan_ev": 1.38}, {"charges": "+1/−1", "above_valence_edge_in_hse06_ev": 3.31, "below_conduction_edge_in_hse06_ev": 1.79, "above_valence_edge_in_r2scan_ev": 2.46}], "vertical_levels": [{"from_charge": "0", "to_charge": "+1", "above_valence_edge_in_hse06_ev": 2.97, "below_conduction_edge_in_hse06_ev": 2.13}, {"from_charge": "−1", "to_charge": "0", "above_valence_edge_in_hse06_ev": 0.06, "below_conduction_edge_in_hse06_ev": 5.04}], "u_by_charge_in_hse06_ev": {"0": -2.16}, "states_in_hse06": [{"charge": "+1", "unpaired_electrons": 0, "carriers": "on or beside the defect", "lowest_of_the_charges_tried_at_fermi_levels": "below 3.31 eV", "formation_energy_in_hse06_ev": -3.1, "formation_energy_in_r2scan_ev": -2.22, "correction_included_in_hse06_ev": 0.1, "bonds_of_the_added_H": "O at 0.96 Å", "unpaired_electrons_tried_in_either_method": [0], "starts": {"HSE06": 1, "r²SCAN": 22}, "largest_force_ev_per_angstrom": 0.032, "relaxed_positions_of_atoms_that_moved_over_0.15_angstrom": {"O1": [-0.12, 1.07, 12.41], "O4": [11.57, 0.56, 3.6], "O7": [2.96, 3.91, 3.62], "O16": [3.52, 5.69, 12.87], "O38": [3.11, 0.85, 3.13], "Y81": [4.31, 4.91, 5.41], "Y94": [1.3, 1.74, 2.12], "H106": [2.4, 3.49, 4.28]}}, {"charge": "0", "unpaired_electrons": 1, "carriers": "on or beside the defect", "formation_energy_in_hse06_ev": 1.29, "formation_energy_in_r2scan_ev": 1.32, "bonds_of_the_added_H": "O at 0.99 Å", "atoms_with_most_spin": [{"atom": "H106", "spin": 0.36}, {"atom": "Y77", "spin": 0.12, "from_the_added_atom_angstrom": 3.4, "bonds": "O at 2.19, O at 2.23, O at 2.29, O at 2.31, O at 2.45, O at 2.64, O at 2.82 Å"}], "unpaired_electrons_tried_in_either_method": [1], "starts": {"HSE06": 1, "r²SCAN": 26}, "largest_force_ev_per_angstrom": 0.043, "relaxed_positions_of_atoms_that_moved_over_0.15_angstrom": {"O39": [2.5, 7.37, 2.89], "O52": [2.32, 3.28, 9.6], "Y77": [1.68, 5.33, 2.51], "Y78": [11.94, 4.04, 8.2], "Y81": [4.26, 4.85, 5.19], "H106": [1.78, 4.98, 5.85]}}, {"charge": "−1", "unpaired_electrons": 0, "lowest_of_the_charges_tried_at_fermi_levels": "above 3.31 eV", "formation_energy_in_hse06_ev": 3.53, "formation_energy_in_r2scan_ev": 2.7, "correction_included_in_hse06_ev": 0.07, "bonds_of_the_added_H": "Y at 2.23, Y at 2.26 Å", "other_minima": [{"uncorrected_energy_over_this_in_hse06_ev": 0.29, "unpaired_electrons": 0}], "unpaired_electrons_tried_in_either_method": [0], "starts": {"HSE06": 2, "r²SCAN": 18}, "largest_force_ev_per_angstrom": 0.031, "relaxed_positions_of_atoms_that_moved_over_0.15_angstrom": {"O3": [4.35, 1.05, 8.74], "O14": [4.97, 3.76, 7.67], "O24": [2.49, 4.63, 6.89], "O39": [2.49, 7.5, 2.78], "Y77": [1.75, 5.42, 2.56], "H106": [2.16, 5.96, 4.68]}}]}